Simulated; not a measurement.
{"formula": "Ba3Ir2Ga3", "space_group": "Cmcm", "property": "optical response and colour of a metal", "method": {"name": "r²SCAN", "program": "dft", "known_error": "In our tests on 21 metals, its reflectance near 633 nm missed the measured one by 4 percentage points in the median, but by 19 to 28 in copper, TiN and AuAl₂, and in an earlier test by 38 in VN."}, "notes": ["The spectrum is that of independent particles, without local fields or spin–orbit coupling. The free electrons' damping isn't calculated, but taken as 0.1 eV. The transitions between bands are smeared by 0.1 eV, and their lifetimes, which would smooth peaks and dips, are left out.", "A reflectance is a flat surface's at normal incidence, and the colour is that of its mirror reflection in daylight. They and ε are means over polarisations. The film is free-standing and has that mean ε, and the sunlight is AM1.5G. The sphere is far smaller than the wavelength, and a value for a range is a mean over photon energy.", "The lowest plasmon is taken as the first energy at which ε₁ rises through zero with an ε₂ under 2, or under 5 if that zero is sharp. The strongest peak of energy loss can lie far higher. Over 8 eV ε₁ often grazes zero, so the plasmon can be many eV wide, and another zero could have counted. Its energy hasn't been tested against measurement."], "structure": {"cell": {"a": 4.339, "b": 12.692, "c": 15.706}, "sites": [["Ba", "4c", 0, 0.1351, 0.25], ["Ba", "8f", 0, 0.4364, 0.1039], ["Ir", "8f", 0, 0.2699, 0.6091], ["Ga", "4c", 0, 0.8284, 0.25], ["Ga", "8f", 0, 0.1795, 0.0379]], "relaxed_in": "r²SCAN", "starting_structure": "a calculated one from the Alexandria database"}, "values": {"unscreened_plasma_energy_of_free_electrons_eV": 2.38, "least_unscreened_plasma_energy_over_polarisations_eV": 1.49, "polarisation_of_plasmon_and_onset": "along a", "lowest_plasmon_eV": 10.84, "interband_onset_eV": null, "reflectance_percent": {"450 nm": 49, "550 nm": 51, "633 nm": 51, "650 nm": 52}, "permittivity_at_633_nm": {"ε1": -1.3, "ε2": 17}, "interband_ε2": {"0.5 eV": 71, "0.75 eV": 44, "1 eV": 24, "1.25 eV": 19, "1.5 eV": 20, "2 eV": 17, "3 eV": 9.3, "5 eV": 4.2}, "plasmonic_quality_−ε1/ε2_at_633_nm": 0.08, "colour_CIELAB": {"L*": 77, "a*": 0, "b*": 2, "C*": 2}, "sunlight_absorbed_by_an_opaque_piece_percent": 46, "daylight_through_a_10_nm_film_percent": 30, "width_of_hyperbolic_range_eV": 0.0, "absorption_of_a_small_sphere_in_water_um2_per_um3": {"400 to 700 nm": 20, "700 to 1350 nm": 6.6}, "mean_interband_ε2_from_800_to_2500_nm": 32}, "ground_state": {"method": "r²SCAN", "program": "dft", "energy_above_hull_meV_per_atom": 39, "magnetic_order": "none"}, "notes_on_the_results": {"notes": ["The free electrons' plasma energy is 2.38 eV (2.9 along a, 1.5 along b and 2.5 along c). The plasmon is given for light polarised along a, where the crystal conducts best. That polarisation's ε₁ first rises through zero at 5.51 eV, but with an ε₂ of 3.3 that is too damped to count as a plasmon. With such a loss a zero counts only if its width is under a fifth of its energy, and this one's width is 5.48 eV. The lowest zero that is sharp, or has little loss, is the plasmon at 10.84 eV.", "Up to 8 eV, the mean ε₂ of the transitions between bands has a local peak of 4.5 at 6.8 eV. For light polarised along a, the ε₂ of the transitions between bands is already over 1 at 0.3 eV, the lowest energy that is looked at, so no onset is given. A clear window, in which it stays under 1 just above the plasmon, is looked for only where the plasmon lies under 5 eV.", "At 633 nm, by axis, ε is −2.4 + 15i along a, 4.2 + 12i along b and −5.8 + 23i along c. Depending on the polarisation, it reflects 52% along a, 41% along b and 61% along c, a contrast of 20 points.", "The absorption of a small sphere of it in water has no strong, clear peak between 0.5 and 5 eV, but rises to 94 μm² per μm³ by 5 eV. The sphere's plasmon needs ε₁ near −3.5 and a small ε₂.", "From 0.52 eV to 4.24 eV, ε₁ is negative for one polarisation and positive for another, and that is the widest of several such stretches. But to count as hyperbolic it has to be larger in size than ε₂ in both, and no such range is 0.05 eV wide. Within that stretch it comes nearest at 2.64 eV, where ε is −5.4 + 11i along a, 4.2 + 8.9i along b and −6.6 + 11i along c."]}, "run_times": {"this_property": ["r²SCAN single point with independent-particle optics (16 atoms, 180 k-points, 274 bands, k·p interpolation between the k-points): 99 s on 16 vCPUs (AMD EPYC)."]}}